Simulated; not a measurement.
{"formula": "Cs2Ba3Cu2Sb2S10", "space_group": "C2/m", "property": "point defect", "of": {"defect": "N on S's site", "site": ["S", "4i", 0.3844, 0, 0.4906]}, "method": {"name": "HSE06 supercell at one k-point, with the atoms held where r²SCAN+rVV10 left them after a search in PBEsol, and corrected for its size", "program": "VASP 6.6.1, with our DFT code for the band gap and the permittivities, and pydefect 0.10.1 for the correction"}, "notes": ["Charges from +3 to −3 were calculated, in a supercell of 57 atoms whose images lie 9.9 Å apart. There, at one mean-value k-point, away from Γ, VASP relaxed 27 defect structures with PBEsol, and then, with r²SCAN+rVV10, the best at each charge that the defect held. A relaxation stops, often at its first step in the second functional, once it is predicted to gain under 4 meV more in the first or 8 meV in the second, and that gain is counted. One that runs out of steps may have up to 50 meV left. The size correction (after Kumagai and Oba) uses a static permittivity of 10.0 to 14.6 by axis. Of three sites it is on the one that is lowest at a charge of −1, by 0.00 and 0.07 eV in PBEsol. Its other charges were started only there, and on another site its levels may differ.", "Each charge's spin was chosen at a k-point that splits degenerate levels, and in PBEsol unless another came close there, so a higher one may be the true one. Only the nearest neighbours are listed, so longer bonds may be left out.", "The remaining notes are on the crystal's structure and ground state.", "r²SCAN+rVV10 puts Cu's and Ag's filled d levels too high, so such a compound's gap is typically 0.6 to 1.1 eV too narrow, and can close."], "caution": "Some of these results are doubtful; see the notes after them.", "structure": {"cell": {"a": 16.109, "b": 7.41, "c": 9.362, "beta": 116.67}, "sites": [["Cs", "4i", 0.2888, 0, 0.0665], ["Ba", "2a", 0, 0, 0], ["Ba", "4i", 0.1655, 0, 0.5117], ["Cu", "4h", 0, 0.2923, 0.5], ["Sb", "4i", 0.4336, 0, 0.7772], ["S", "4i", 0.3844, 0, 0.4906], ["S", "8j", 0.063, 0.1448, 0.7359], ["S", "8j", 0.1677, 0.2554, 0.2267]], "relaxed_in": "r²SCAN+rVV10", "starting_structure": "a calculated one from the Open Quantum Materials Database"}, "values": {"host_band_gap_eV": 2.41, "stable_charges": null, "transition_levels": [{"charges": "+1/0", "above_valence_band_eV": null, "below_conduction_band_eV": null}, {"charges": "0/-1", "above_valence_band_eV": null, "below_conduction_band_eV": null}, {"charges": "-1/-3", "above_valence_band_eV": null, "below_conduction_band_eV": null}]}, "ground_state": {"method": "r²SCAN+rVV10", "program": "our DFT code", "energy_above_hull_meV_per_atom": 0, "magnetic_order": "none"}, "notes_on_the_results": {"notes": ["VASP then ran HSE06 on five of the defect's structures and on the perfect cell, with the atoms held. Those are the states that were stable in r²SCAN or might become so, and the hybrid hasn't tested any other charge. The valence-band top is the perfect cell's highest level, moved by r²SCAN's step from its k-point to the true top, and the gap of 2.4 eV is HSE06's by our DFT code. These values leave out spin–orbit coupling, which hardly changes the ground state's gap.", "The study in r²SCAN has these doubts. At a charge of −3, but for the move of the conduction-band bottom to HSE06's, electrons are bound hardly more deeply than in the perfect crystal, if at all, and may lie on the host. So that charge isn't counted. Whether a charge more positive than −2 is stable isn't known, since that turns on an energy that this method can't give. Whether a charge more negative than −2 is stable isn't known, since that turns on an energy that this method can't give. The hybrid ran only on its structures, so a level beside a charge of −3 isn't settled here either.", "As the Fermi level rises through the gap, the defect's charge seems to go from +1 to 0, then −1, then −3. (+1/0) isn't settled, and came out 0.56 eV above the valence-band top and 1.86 eV below the conduction-band bottom. (0/−1) isn't settled, and came out 1.28 eV above the valence-band top and 1.13 eV below the conduction-band bottom. (−1/−3) isn't settled: at a charge of −2, the search for a trapped hole found only one that has at most a quarter of its orbital on any one atom, and whose depth this method can't give. Such a carrier can still be a small polaron that one atom shares with its neighbours. By r²SCAN or r²SCAN+rVV10, with the self-interaction taken out, most that we examined had over two thirds of their orbital on seven atoms. Whatever that state's energy, the charges −1 and −3 cross 1.84 eV above the valence-band top and 0.57 eV below the conduction-band bottom. The charge of −1 may not be stable at all, since the state at a charge of −2 may lie lower.", "Counting from the valence-band top, the study from r²SCAN+rVV10's energies, in the same gap, has (+2/+1) at 0.21 eV; (+1/0) at 0.71 eV; (0/−1) at 1.36 eV; (−1/−3) unsettled at 1.63 eV. Not all of that study's levels are settled.", "At a charge of −1, it has 2 Cu at 1.97 Å and 1 Sb at 2.01 Å, where S had 2 Cu at 2.39 Å and 1 Sb at 2.43 Å. At a charge of 0, with one unpaired electron and 46% of the atoms' spin on one N, it has 2 Cu at 1.92 Å and 1 Sb at 2.02 Å, where S had 2 Cu at 2.39 Å and 1 Sb at 2.43 Å, and lies 0.6 Å off the site. At a charge of −3, it has 2 Cu at 1.87 to 1.96 Å and 1 Sb at 2.00 Å, where S had 2 Cu at 2.39 Å and 1 Sb at 2.43 Å, and lies 0.6 Å off the site, and one S atom has moved 0.8 Å off its site. At a charge of +1, with two unpaired electrons and 70% of the atoms' spin on one N and two Cu, it has 2 Cu at 1.90 Å and 1 Sb at 2.03 Å, where S had 2 Cu at 2.39 Å and 1 Sb at 2.43 Å, and lies 0.8 Å off the site.", "In r²SCAN another spin lay about as low at a charge of +1. The hybrid wasn't run with that spin, so such a charge may be more stable than it seems here.", "HSE06 often makes so wide a gap too narrow, by a few tenths of an eV or, in the widest, by over 2 eV, so levels may lie further from one edge or both than is given, and one just inside the true gap may be missed."], "on_the_method": {"known_error": "Only two deep acceptors' levels were checked, which were 0.06 and 0.13 eV deeper than measured."}}, "run_times": {"this_property": ["Our DFT code, r²SCAN single point (19 atoms, 3×3×3 k-mesh): 12 s on 4 vCPUs (AMD EPYC).", "Our DFT code, r²SCAN single point (19 atoms, 100 k-points): 11 s on 16 vCPUs (AMD EPYC).", "Our DFT code, r²SCAN single point with band energies, 3 runs (19 atoms, 3×3×3 k-mesh): from 11 s (bands at 17 k-points) to 16 s (bands at 68 k-points) on 16 vCPUs (AMD EPYC), summing to 41 s.", "Our DFT code, HSE06 single point with band energies (19 atoms, 3×3×3 k-mesh, bands at 3 k-points): 3.1 min on 16 vCPUs (AMD EPYC).", "Our DFT code, r²SCAN single point with band energies (19 atoms, 36 k-points, bands at 4 k-points): 32 s on 4 vCPUs (Intel Xeon).", "Our DFT code, r²SCAN DFPT Γ-point phonons, permittivity and Born charges with their ground state (19 atoms, 36 k-points, further k-points of its own for the field's response): 64 s on 16 vCPUs (AMD EPYC).", "pydefect, finite-size charge corrections, 55 runs: 1 to 6 s each on 4 vCPUs (AMD EPYC), summing to 2.7 min.", "Its runs, timed or not, include those on the perfect crystal, and the semilocal search for the defect's structures."]}}